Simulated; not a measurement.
{"formula": "C2H6N8O3Pb", "space_group": "P2_1/c", "property": "refractive index and optical absorption", "method": {"name": "r²SCAN+rVV10 by independent particles, moved to HSE06's gap, without excitons, local fields, phonons or spin–orbit coupling", "program": "dft", "known_error": "In our tests on 54 crystals with direct gaps over 1.2 eV, it missed the refractive index measured below the gap by 3% on average, while Abbe numbers were about a quarter too high, and absorption near the edge was often only half the measured."}, "notes": ["Local fields would lower the index and the absorption most for light polarised perpendicular to its chains. If p, d or f levels of Pb form a band edge, spin–orbit coupling mixes them, which can brighten a weak or forbidden transition, though not one that parity forbids, and can shrink the spread between polarisations.", "The onsets share the error of HSE06's gap. In our tests on 56 compounds of Tl, Pb or Bi, HSE06 without spin–orbit coupling missed the measured gap by 0.5 eV on average, and was usually too wide.", "The remaining notes are on the crystal's structure and ground state.", "The gap in r²SCAN+rVV10 is typically 20 to 30% too narrow, by our tests.", "With spin–orbit coupling a gap in r²SCAN+rVV10 is usually too narrow, so it needn't be nearer the real one than the gap without."], "caution": "Some of these results are doubtful; see the notes after them.", "structure": {"cell": {"a": 6.539, "b": 13.658, "c": 10.235, "beta": 115.26}, "sites": [["Pb", "4e", 0.1385, 0.1987, 0.0707], ["C", "4e", 0.244, 0.06, 0.532], ["C", "4e", 0.2543, 0.062, 0.6753], ["O", "4e", 0.2242, 0.5923, 0.592], ["O", "4e", 0.252, 0.718, 0.9887], ["O", "4e", 0.4232, 0.7051, 0.3012], ["N", "4e", 0.2134, 0.1137, 0.3305], ["N", "4e", 0.2175, 0.1424, 0.4558], ["N", "4e", 0.2223, 0.1454, 0.7322], ["N", "4e", 0.2351, 0.0184, 0.3308], ["N", "4e", 0.2349, 0.1205, 0.8607], ["N", "4e", 0.254, 0.5179, 0.9564], ["N", "4e", 0.2723, 0.0264, 0.8806], ["N", "4e", 0.2863, 0.5129, 0.2655], ["H", "4e", 0.2272, 0.5534, 0.6734], ["H", "4e", 0.2578, 0.5475, 0.5287], ["H", "4e", 0.2579, 0.6454, 0.984], ["H", "4e", 0.3344, 0.736, 0.0902], ["H", "4e", 0.3671, 0.7344, 0.3673], ["H", "4e", 0.3662, 0.6366, 0.2856]], "relaxed_in": "r²SCAN+rVV10", "starting_structure": "a measured one from the Crystallography Open Database"}, "values": {"refractive_index_at_long_wavelengths": 1.78, "electronic_permittivity": 3.18, "refractive_index_at_589_nm": 1.82, "refractive_index_at_589_nm_by_polarisation": {"perpendicular to the bc plane": 1.6, "along b": 1.88, "along c": 1.96}, "birefringence_at_long_wavelengths": 0.326, "birefringence_at_589_nm": 0.352, "abbe_number": 33, "onset_of_direct_absorption_at_1_per_μm_eV": 5.36, "onset_above_band_gap_eV": 0.1, "onset_of_direct_absorption_at_10_per_μm_eV": 5.57, "direct_absorption_at_589_nm_per_μm": 0, "efficiency_of_an_ideal_solar_cell_0.5_μm_thick_by_direct_absorption_percent": 0.0}, "ground_state": {"method": "r²SCAN+rVV10", "program": "dft", "energy_above_hull_meV_per_atom": 206, "magnetic_order": "none"}, "notes_on_the_results": {"notes": ["Every transition is moved up by 1.05 eV, which makes the least direct gap 5.32 eV, as in HSE06. The band gap in HSE06 is 5.26 eV, and without phonons nothing is absorbed between the two.", "The transition across r²SCAN+rVV10's least direct gap, at Γ, is weak: its Kane energy 2|p|²/m is 0.12 eV, as a mean over polarisations. The first transition at that point whose mean Kane energy is 1 eV or more lies 0.33 eV higher.", "Some polarisation reaches 1 per μm at 5.32 eV, and at 5.44 eV all of them do, a spread of 0.12 eV. The first polarisation lies at 48° from c and the last along b, 90° apart.", "Up to 12 eV, the mean ε₂, smoothed by 0.1 eV, has 5 peaks, of which the lowest in energy and the most prominent are 2.9 at 5.8 eV, 3.4 at 6.9 eV, 4.4 at 7.4 eV and 5.2 at 8.1 eV.", "Spin–orbit coupling, which is left out, narrows the least direct gap by 0.18 eV, and may move the onsets by as much.", "The remaining notes are on the crystal's structure and ground state.", "Its volume ends 6% smaller than in the measured structure from which it began. The calculation leaves out thermal and zero-point expansion.", "The ground state's band edges weren't searched for again with spin–orbit coupling, so its gap with that may be too wide."]}, "run_times": {"this_property": ["HSE06 single point with band energies (80 atoms, 6 k-points, bands at 9 k-points): 45 s on 32 vCPUs (AMD EPYC).", "r²SCAN+rVV10 single point with independent-particle optics (80 atoms, 24 k-points, 369 bands, k·p interpolation between the k-points): 86 s on 16 vCPUs (AMD EPYC).", "r²SCAN+rVV10 single point with independent-particle optics (80 atoms, 24 k-points, 1 k-point for the optics, 122 empty bands): 58 s on 16 vCPUs (AMD EPYC).", "Together these used 62 vCPU-minutes."]}}